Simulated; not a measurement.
{"formula": "K2SrPuF8", "space_group": "I-4m2", "property": "relaxed structure and formation energy", "method": {"name": "r²SCAN", "program": "dft", "known_error": "On compounds of Pa to Cm in our tests, with or without rVV10, it missed over 50 measured formation enthalpies by 0.07 to 0.08 eV per atom and 147 volumes by 2.2% on average."}, "notes": ["A learned potential took the relaxation's first steps, and DFT finished it. No distortion of lower symmetry was looked for, except any that an order of spins or orbitals brings, so the crystal may be unstable against one.", "The values with spin–orbit coupling rest on a further run, with no atom moved and the spins started along c. All the others leave it out. With Pa to Cm we haven't tested the coupling's effect on the formation energy against measurement, and it can differ much between functionals and between programs.", "The hull is built from a list of measured and predicted phases of these elements, in the same method. Most of those were relaxed by a learned potential and then loosely by DFT, which in a few left the potential's cell as it was.", "In our tests the cohesive energies of Th to Cm missed by up to 1 eV per atom.", "The density takes Pu's mass number as 244.", "A label such as K1 counts that element's sites, in the structure's order.", "The formation energy is relative to bcc K, fcc Sr (ferromagnetic in r²SCAN, unlike the real metal; the moments lower that metal by about 8 meV per Sr atom), distorted δ-Pu (not its usual form, antiferromagnetic in r²SCAN, unlike the real metal) and F₂ molecules.", "Our list of phases has no other structure of this formula, so none was compared.", "A partly filled 5f shell has several states in r²SCAN, and a calculation can end in one that is up to 0.1 eV per atom above the lowest, with another gap and another ranking of the magnetic orders.", "The moments on plutonium are the spins alone, without the orbital moment, which opposes the spin and is usually as large or larger. The real moments on plutonium, and their order, may be quite different, or they may vanish.", "Plutonium has no stable isotope, so this crystal is radioactive.", "With spin–orbit coupling a gap in r²SCAN is usually too narrow, so it needn't be nearer the real one than the gap without.", "r²SCAN can choose the wrong magnetic order, or give one to a crystal that really has none."], "caution": "Some of these results are doubtful; see the notes after them.", "structure": {"cell": {"a": 5.878, "c": 11.359}, "sites": [["K", "2a", 0, 0, 0], ["K", "2c", 0, 0.5, 0.25], ["Sr", "2b", 0, 0, 0.5], ["Pu", "2d", 0, 0.5, 0.75], ["F", "16j", 0.214, 0.2708, 0.6323]], "relaxed_in": "r²SCAN", "before_relaxation": {"source": "a calculated one from the Alexandria database", "space_group": "I-4m2", "cell": {"a": 5.965, "c": 11.453}, "sites": [["K", "2a", 0, 0, 0], ["K", "2c", 0, 0.5, 0.25], ["Sr", "2b", 0, 0, 0.5], ["Pu", "2d", 0, 0.5, 0.75], ["F", "16j", 0.2123, 0.2715, 0.6327]]}}, "values": {"formation_energy_eV_per_atom": -3.751, "energy_above_hull_meV_per_atom": 9, "cohesive_energy_eV_per_atom": 4.9, "band_gap_eV": 1.64, "gap_is_direct": false, "least_direct_gap_eV": 1.67, "density_g_per_cm3": 4.76, "volume_Å3_per_atom": 16.35, "magnetic_order": "ferromagnetic", "kind_of_order_is_decided_in_this_method": false, "net_moment_μB_per_formula_unit": 4.0, "formation_energy_with_spin_orbit_eV_per_atom": -3.763, "band_gap_with_spin_orbit_eV": 1.53, "dimensions_of_bonding": 3, "is_polar": false, "nearest_neighbours_Å": {"Pu–F": 2.28, "Sr–F": 2.52, "K–F": 2.63}, "neighbours": {"K1": "8 F at 2.63 Å [KF₈ cube]", "K2": "8 F at 2.67 Å [KF₈ cube]", "Sr": "8 F at 2.52 Å [SrF₈ cube]", "Pu": "8 F at 2.28 Å [PuF₈ cube]", "F": "1 Pu at 2.28 Å, 1 Sr at 2.52 Å and 2 K at 2.63 and 2.67 Å"}, "lowest_mixture_of_other_formulas": [{"formula": "K2PuF6", "space_group": "Immm", "share_of_atoms": 0.75, "formation_energy_eV_per_atom": -3.601, "structure_is_by_analogy": true}, {"formula": "SrF2", "space_group": "Fm-3m", "share_of_atoms": 0.25, "formation_energy_eV_per_atom": -4.24, "structure_is_from": "the Materials Project"}], "energy_above_that_mixture_meV_per_atom": 9}, "notes_on_the_results": {"notes": ["Through its 8 F, Sr shares edges with 4 Pu. Through its 8 F, Pu shares edges with 4 Sr. That count leaves out K.", "The magnetic order is undecided, since the lowest states are too close to rank with confidence.", "The band gap is indirect, from Γ to the zone-boundary point k = (0.5, 0, 0.5). Both edges of the gap belong to the majority spin. The least direct gap within one spin lies at a point near k = (0.35, 0, 0). r²SCAN puts the filled 5f levels of plutonium too high and the empty ones too low, so the real gap may be much wider than r²SCAN's, as it was by 1.5 to 2 eV in our tests of three dioxides. Here k is in the reciprocal axes of the conventional cell.", "A run with spin–orbit coupling can settle in several states, so it was started both afresh and from the saved density of a run without the coupling. The start from the density gives the values with the coupling, since it ended 205 meV per Pu atom below the fresh start, which had a gap of 0.61 eV. These starts can't rule out a still lower state. Each run that read the density was on the DFT code, and its time includes a repeat of the run that saved it."]}, "run_times": {"relaxation_and_ground_state": ["The learned potential PET-OMat, first guess at the structure, which DFT may not use (12 atoms): 8 s on 4 vCPUs (Intel Xeon).", "r²SCAN single point, 7 runs (spin-polarised): from 9 s (12 atoms, 32 k-points, light settings) to 80 s (12 atoms, 256 k-points) on 4 vCPUs (Intel Xeon), summing to 4.0 min.", "r²SCAN single point, 3 runs (spin-polarised): from 77 s (24 atoms, 32 k-points, light settings) to 2.0 min (24 atoms, 128 k-points) on 16 vCPUs (Intel Xeon), summing to 5.2 min.", "r²SCAN relaxation, 2 runs (spin-polarised): 60 s (12 atoms, 200 k-points, 5 steps) and 76 s (24 atoms, 30 k-points, 2 steps) on 16 vCPUs (Intel Xeon).", "r²SCAN single point with band energies, 2 runs (12 atoms, 256 k-points, spin-polarised): 27 s (bands at 21 k-points) and 35 s (bands at 50 k-points) on 16 vCPUs (Intel Xeon).", "r²SCAN single point with band energies (12 atoms, 32 k-points, bands at 10 k-points, spin-polarised): 38 s on 4 vCPUs (Intel Xeon).", "r²SCAN+SOC single point with band energies, 3 runs (12 atoms, 32 k-points): from 1.7 min (bands at 10 k-points) to 12 min (with a search for the band edges over many further k-points) on 4 vCPUs (Intel Xeon), summing to 16 min.", "r²SCAN+SOC single point with band energies (12 atoms, 32 k-points, with a search for the band edges over many further k-points): 1.9 min on 16 vCPUs (Intel Xeon).", "Together these used 4.1 vCPU-hours."]}}